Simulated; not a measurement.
{"formula": "InF3", "space_group": "R-3c", "property": "shifts of the vibrations at Γ with pressure", "method": {"name": "harmonic modes at Γ, from force constants by perturbation theory in r²SCAN, in cells with 2% less and more volume, with the shape and atoms relaxed", "program": "The DFT code, with our own scripts for the modes and their slopes", "known_error": "In our tests on 14 insulators without moments, half of 62 measured slopes, all under 10 cm⁻¹ per GPa, were met within 0.4, and nine in ten within 1.1."}, "notes": ["A Grüneisen parameter is −d ln ν/d ln V, and a slope is that times the frequency over the bulk modulus, both at zero pressure and 0 K.", "In our tests, two codes' Grüneisen parameters differed by up to 0.15 for lines above 170 cm⁻¹, and mostly by up to 0.4 for those from 90 to 150, and none under 90 was compared. For a line near 90 cm⁻¹ that pressure softens fast, they were −5.9 and −4.4.", "Polar modes are taken at their transverse frequencies.", "The remaining notes are on the crystal's structure and ground state.", "The gap of a halide in r²SCAN is typically 25 to 35% too narrow, by our tests."], "values": {"highest_mode_slope_cm-1_per_GPa": -5.7, "highest_mode_gruneisen_parameter": -0.15, "least_gruneisen_parameter_of_modes_from_50_cm-1": -0.9, "modes": [{"frequency_cm-1": 118, "symmetry": "Eg", "allowed_in": "Raman", "gruneisen_parameter": 2.5, "slope_cm-1_per_GPa": 18.9, "kinetic_energy_and_motion": "F 100%"}, {"frequency_cm-1": 121, "symmetry": "Eu", "allowed_in": "infrared", "gruneisen_parameter": -0.9, "slope_cm-1_per_GPa": -6.9, "kinetic_energy_and_motion": "F 93%"}, {"frequency_cm-1": 152, "symmetry": "Eu", "allowed_in": "infrared", "gruneisen_parameter": -0.1, "slope_cm-1_per_GPa": -1.0, "kinetic_energy_and_motion": "In 65%, F 35%"}, {"frequency_cm-1": 156, "symmetry": "A2u", "allowed_in": "infrared", "gruneisen_parameter": -0.1, "slope_cm-1_per_GPa": -1.3, "kinetic_energy_and_motion": "F 78%, In 22%"}, {"frequency_cm-1": 159, "symmetry": "A1u", "allowed_in": "neither Raman nor infrared", "gruneisen_parameter": 0.9, "slope_cm-1_per_GPa": 9.2, "kinetic_energy_and_motion": "F 54%, In 46%"}, {"frequency_cm-1": 226, "symmetry": "A2g", "allowed_in": "neither Raman nor infrared", "gruneisen_parameter": 0.61, "slope_cm-1_per_GPa": 8.8, "kinetic_energy_and_motion": "F 100%"}, {"frequency_cm-1": 227, "symmetry": "A1g", "allowed_in": "Raman", "gruneisen_parameter": 2.59, "slope_cm-1_per_GPa": 37.7, "kinetic_energy_and_motion": "F 100%"}, {"frequency_cm-1": 268, "symmetry": "Eg", "allowed_in": "Raman", "gruneisen_parameter": 0.9, "slope_cm-1_per_GPa": 15.5, "kinetic_energy_and_motion": "F 100%"}, {"frequency_cm-1": 299, "symmetry": "Eu", "allowed_in": "infrared", "gruneisen_parameter": 0.77, "slope_cm-1_per_GPa": 14.7, "kinetic_energy_and_motion": "In 51%, F 49%"}, {"frequency_cm-1": 311, "symmetry": "A1u", "allowed_in": "neither Raman nor infrared", "gruneisen_parameter": 1.28, "slope_cm-1_per_GPa": 25.6, "kinetic_energy_and_motion": "In 54%, F 46%"}, {"frequency_cm-1": 414, "symmetry": "Eg", "allowed_in": "Raman", "gruneisen_parameter": 0.05, "slope_cm-1_per_GPa": 1.3, "kinetic_energy_and_motion": "F 100%; stretches In–F"}, {"frequency_cm-1": 514, "symmetry": "A2u", "allowed_in": "infrared", "gruneisen_parameter": 0.0, "slope_cm-1_per_GPa": -0.1, "kinetic_energy_and_motion": "F 89%; stretches In–F"}, {"frequency_cm-1": 517, "symmetry": "Eu", "allowed_in": "infrared", "gruneisen_parameter": -0.03, "slope_cm-1_per_GPa": -1.1, "kinetic_energy_and_motion": "F 90%; stretches In–F"}, {"frequency_cm-1": 597, "symmetry": "A2g", "allowed_in": "neither Raman nor infrared", "gruneisen_parameter": -0.15, "slope_cm-1_per_GPa": -5.7, "kinetic_energy_and_motion": "F 100%; stretches In–F"}], "bulk_modulus_GPa": 16, "percent_change_of_axes_for_1_percent_of_volume": {"a": 0.58, "c": -0.16}}, "structure": {"cell": {"a": 5.294, "c": 14.604}, "sites": [["In", "6b", 0, 0, 0], ["F", "18e", 0.3667, 0, 0.25]], "relaxed_in": "r²SCAN", "starting_structure": "a measured one from the Crystallography Open Database"}, "ground_state": {"method": "r²SCAN", "program": "dft", "energy_above_hull_meV_per_atom": 0, "magnetic_order": "none"}, "notes_on_the_results": {"notes": ["A separate calculation of its harmonic spectrum, by frozen waves, found no imaginary mode at its own wavevectors."]}, "run_times": {"this_property": ["r²SCAN relaxation in a fixed cell, 5 runs (8 atoms, 7×7×7 k-mesh): from 9 s to 16 s (both of those: 3 steps) on 4 vCPUs (AMD EPYC), summing to 56 s.", "r²SCAN DFPT Γ-point phonons with their ground state, 3 runs (8 atoms, 108 k-points): 11 to 12 s each on 16 vCPUs (AMD EPYC), summing to 35 s.", "Together these used 13 vCPU-minutes."]}}